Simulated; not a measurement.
{"formula": "MgSc2HfN4", "space_group": "P2/m", "property": "Seebeck coefficient against doping and temperature", "of": {"carriers": "holes"}, "method": {"name": "Boltzmann equation at a constant relaxation time, on HSE06's bands with spin–orbit coupling, as our own script fitted them to its levels and r²SCAN's", "program": "The DFT code and BoltzTraP2 26.3.1", "known_error": "In our tests on five undoped semimetals at 300 K, it had the wrong sign in two, and missed the measured coefficients by 8 to 79 μV/K, while it gave another, Fe₂VAl, a false gap of about 1 eV. In later tests with the DFT code on ScAs and WSi₂, whose bands overlap by over 1 eV, it had the right signs, and missed their small coefficients by up to 7 μV/K. In our tests on 16 doped crystals with gaps under 1 eV in r²SCAN, it missed 66 measured coefficients by 20 μV/K in the median, and nine in ten by under 70."}, "notes": ["BoltzTraP2 interpolated the bands from 343 k-points that symmetry leaves distinct, and misses further points near the edges by about 1 meV.", "Each mass is that of one parabolic band with as many holes and the same conductivity or Seebeck coefficient. Those are of the holes alone, and count the undoped crystal's own among them.", "The values without an axis are for grains of all orientations side by side. In so low a symmetry the axes are the conductivity's principal ones, which are found anew at each doping and temperature.", "While one sign of carrier conducts, the coefficient depends on how the relaxation time changes with energy, and not on its length. The second set of values has scattering in proportion to the density of states, which in doped crystals missed measurements by more, nearly always falling short, and sometimes had the wrong sign.", "Doping only moves the Fermi level in the static crystal's bands, which is crude at 10²¹ per cm³. Phonon drag and polarons are left out, and whether the crystal can be so doped or so heated isn't calculated."], "caution": "Some of these results are doubtful; see the notes after them.", "values": {"net_doping_per_cm3": [1e+18, 1e+19, 1e+20, 1e+21], "seebeck_coefficient_microvolt_per_K": {"300 K": [468, 279, 133, 46], "600 K": [597, 406, 225, 88], "900 K": [118, 459, 285, 125]}, "seebeck_coefficient_with_scattering_by_density_of_states_microvolt_per_K": {"300 K": [365, 181, 58, 22], "600 K": [482, 301, 135, 44], "900 K": [-276, 319, 194, 65]}, "seebeck_coefficient_by_axis_microvolt_per_K": {"best conducting": {"300 K": [458, 271, 130, 45], "600 K": [596, 400, 222, 85], "900 K": [-33, 470, 281, 120]}, "second": {"300 K": [467, 277, 126, 49], "600 K": [591, 402, 222, 95], "900 K": [-35, 452, 288, 135]}, "third": {"300 K": [487, 298, 146, 44], "600 K": [607, 417, 232, 85], "900 K": [570, 452, 287, 121]}}, "conductivity_over_relaxation_time_1e18_per_ohm_m_s": {"300 K": [0.047, 0.46, 4.1, 34], "600 K": [0.04, 0.4, 3.8, 33], "900 K": [0.084, 0.37, 3.5, 31]}, "conductivity_over_relaxation_time_by_axis_1e18_per_ohm_m_s": {"best conducting": {"300 K": [0.063, 0.61, 5.1, 41], "600 K": [0.05, 0.5, 4.7, 39], "900 K": [0.097, 0.44, 4.3, 37]}, "second": {"300 K": [0.045, 0.44, 3.7, 30], "600 K": [0.037, 0.36, 3.4, 30], "900 K": [0.093, 0.34, 3.2, 29]}, "third": {"300 K": [0.034, 0.34, 3.4, 30], "600 K": [0.033, 0.33, 3.2, 29], "900 K": [0.064, 0.32, 3.1, 27]}}, "undoped_seebeck_coefficient_microvolt_per_K": {"600 K": -300, "900 K": -220}, "undoped_seebeck_coefficient_with_scattering_by_density_of_states_microvolt_per_K": {"600 K": -553, "900 K": -411}, "undoped_seebeck_coefficient_by_axis_microvolt_per_K": {"best conducting": {"600 K": -444, "900 K": -327}, "second": {"600 K": -455, "900 K": -331}, "third": {"600 K": 608, "900 K": 477}}, "undoped_conductivity_over_relaxation_time_1e18_per_ohm_m_s": {"600 K": 0.0045, "900 K": 0.093}, "undoped_conductivity_over_relaxation_time_by_axis_1e18_per_ohm_m_s": {"best conducting": {"600 K": 0.0059, "900 K": 0.12}, "second": {"600 K": 0.0057, "900 K": 0.12}, "third": {"600 K": 0.0019, "900 K": 0.038}}, "undoped_carriers_of_each_sign_per_cm3": {"600 K": 3.2e+16, "900 K": 7.1e+17}, "fermi_level_below_the_valence_band_top_eV": {"300 K": [-0.07, 0.0, 0.09, 0.28], "600 K": [-0.21, -0.09, 0.05, 0.27], "900 K": [-0.36, -0.2, -0.01, 0.25]}, "conductivity_mass_in_electron_masses": {"300 K": [0.6, 0.61, 0.7, 0.84], "600 K": [0.71, 0.71, 0.75, 0.86], "900 K": [0.78, 0.78, 0.8, 0.9]}, "seebeck_mass_in_electron_masses": {"300 K": [0.82, 0.86, 1.1, 1.5], "600 K": [1.2, 1.2, 1.3, 1.6], "900 K": [1.3, 1.4, 1.4, 1.6]}, "highest_power_factor_over_relaxation_time_1e10_W_per_m_K2_s": {"300 K": 8.4, "600 K": 26, "900 K": 49}, "doping_at_that_power_factor_per_cm3": {"300 K": 3e+20, "600 K": 6e+20, "900 K": 1e+21}, "seebeck_coefficient_at_that_power_factor_microvolt_per_K": {"300 K": 82, "600 K": 117, "900 K": 127}, "with_a_coefficient_of_at_least_100_microvolt_per_K": {"highest_power_factor_over_relaxation_time_1e10_W_per_m_K2_s": {"300 K": 8.1}, "doping_at_that_power_factor_per_cm3": {"300 K": 2e+20}, "seebeck_coefficient_at_that_power_factor_microvolt_per_K": {"300 K": 102}}, "gap_of_these_bands_eV": 0.72}, "structure": {"cell": {"a": 5.462, "b": 3.182, "c": 5.478, "beta": 109.05}, "sites": [["Mg", "1a", 0, 0, 0], ["Sc", "1f", 0, 0.5, 0.5], ["Sc", "1g", 0.5, 0, 0.5], ["Hf", "1e", 0.5, 0.5, 0], ["N", "2m", 0.2563, 0, 0.754], ["N", "2n", 0.2582, 0.5, 0.2519]], "relaxed_in": "r²SCAN", "starting_structure": "a calculated one from the Alexandria database"}, "ground_state": {"method": "r²SCAN", "program": "dft", "energy_above_hull_meV_per_atom": 28, "magnetic_order": "none"}, "notes_on_the_results": {"notes": ["The bands are r²SCAN's, corrected by a fit to HSE06's own levels at 63 k-points. Near the edges the fit misses a point that is left out of it by about 4 meV, on average.", "The bands have a gap of 0.72 eV, against a gap of 0.15 eV in r²SCAN with spin–orbit coupling.", "Within 0.3 eV of their top, the valence bands have maxima at Γ (one valley), at Γ (one valley, 0.03 eV lower) and at Γ (one valley, 0.09 eV lower).", "The undoped crystal's own electrons and holes change the coefficient by 10 μV/K or more up to 10¹⁹ per cm³ at 900 K, and the second set's often at heavier doping and lower temperature too. Those values hang on the gap, and on giving electrons and holes the same relaxation time.", "The undoped values hang on the gap, and the coefficient above all on the assumption that electrons and holes have the same relaxation time. At 600 K they hold only for a perfect crystal, since a real one's defects can outnumber so few carriers. At 300 K the gap is too wide for the sums to give them.", "The highest power factor is sought among the dopings of 10¹⁷ to 10²¹ per cm³ that give the coefficient the carriers' own sign, and leave the Fermi level within 0.5 eV of the gap. At 300 K its coefficient is under 100 μV/K in size, so the carriers' own conduction of heat would leave a poor thermoelectric.", "The remaining notes are on the crystal's structure and ground state.", "In r²SCAN, a gap as narrow as this crystal's is often half the real one, or less."]}, "run_times": {"this_property": ["r²SCAN+SOC single point with band energies, 4 runs (8 atoms, 224 k-points): from 10 s (bands at 126 k-points) to 13 s (bands at 130 k-points) on 16 vCPUs (AMD EPYC), summing to 45 s.", "Gaussian-process model of a hybrid's correction to the bands, 3 runs: 1 to 2 s each on 4 vCPUs (Intel Xeon), summing to 5 s.", "HSE06+SOC single point with band energies, 2 runs (8 atoms, 54 k-points, light settings): 21 s (bands at 19 k-points) and 63 s (bands at 24 k-points) on 16 vCPUs.", "BoltzTraP2, band interpolation and Boltzmann transport (8 atoms, 5 bands, 343 irreducible k-points): 8 s on 4 vCPUs (Intel Xeon).", "BoltzTraP2, band interpolation and search for valleys (8 atoms, 5 bands, 343 irreducible k-points): 7 s on 4 vCPUs (Intel Xeon).", "Together these used 36 vCPU-minutes."]}}